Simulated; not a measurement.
{"formula": "K2NaCo(NO2)6", "space_group": "Fm-3", "property": "Bader charges", "method": {"name": "r²SCAN+U (U = 2.3 eV on Co), with Bader's analysis of the density", "program": "our DFT code", "known_error": "In our tests on over 100 crystals, our DFT code's and VASP's mean charges of an element differed by 0.01 e in the median, and by about 0.3 e at most, in perchlorates, where our DFT code's match a calculation with all the electrons."}, "notes": ["A Bader charge is not an oxidation state: in a salt it's usually smaller, and in an alloy it also counts how the atoms share the space.", "Our own script averages the atoms' charges, and gives any maximum of the density on a bond between two like atoms of a non-metal or metalloid to those atoms.", "The remaining notes are on the crystal's structure and ground state.", "In a compound of low-spin Fe, Co or Ni without moments, the gap in r²SCAN+U can be too wide as well as too narrow."], "structure": {"cell": {"a": 10.186}, "sites": [["K", "8c", 0.25, 0.25, 0.25], ["Na", "4a", 0, 0, 0], ["Co", "4b", 0.5, 0.5, 0.5], ["N", "24e", 0.3084, 0, 0], ["O", "48h", 0, 0.1047, 0.2474]], "relaxed_in": "r²SCAN+U (U = 2.3 eV on Co)", "starting_structure": "a calculated one from the Materials Cloud three-dimensional crystals database, as copied in the data set Massive Atomic Diversity"}, "values": {"mean_charges_e": {"K": 0.91, "Na": 0.91, "Co": 1.24, "N": 0.47, "O": -0.57}, "mean_basin_volumes_Å3": {"K": 18.7, "Na": 9.1, "Co": 7.9, "N": 6.8, "O": 14.1}}, "ground_state": {"method": "r²SCAN+U", "program": "our DFT code", "energy_above_hull_meV_per_atom": 99, "magnetic_order": "none"}, "run_times": {"this_property": ["Our DFT code, r²SCAN+U single point with Bader charges (22 atoms, 5×5×5 k-mesh): 26 s on 4 vCPUs (AMD EPYC)."]}}